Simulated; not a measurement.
{"formula": "La4PtN2Te2", "space_group": "C2/m", "property": "electric field gradients and quadrupole couplings", "method": {"name": "r²SCAN+rVV10", "program": "dft", "known_error": "In our tests on 74 crystals, 83 quadrupole couplings of various elements lay typically 10% from the measured ones, and within 25% four times in five, though small ones can be far off."}, "notes": ["The gradients are for atoms at rest. Vzz is the tensor's principal value of largest size. A coupling is the size of eQVzz/h, for the isotope's tabulated quadrupole moment Q (Stone, IAEA, INDC(NDS)-0833, 2021). A site's number counts its element's sites in the structure's order.", "Spin–orbit coupling is left out, which can move the gradients at and beside Pt and Te. In our tests it moved some heavy elements' by next to nothing, and Bi's in Bi₂Se₃ by over half.", "The remaining notes are on the crystal's structure and ground state.", "Without spin–orbit coupling, a narrow gap in r²SCAN+rVV10 of a compound of Sb, Te, Hg or Tl can be too wide as well as too narrow.", "With spin–orbit coupling a gap in r²SCAN+rVV10 is usually too narrow, so it needn't be nearer the real one than the gap without."], "caution": "Some of these results are doubtful; see the notes after them.", "values": {"sites": {"La1": {"Vzz_1e21_V_per_m2": 10.4, "asymmetry": 0.53, "isotope": "139La", "quadrupole_coupling_size_MHz": 51.8, "highest_NQR_line_MHz": 10.8}, "La2": {"Vzz_1e21_V_per_m2": -15.3, "asymmetry": 0.3, "isotope": "139La", "quadrupole_coupling_size_MHz": 76.3, "highest_NQR_line_MHz": 16.2}, "Pt": {"Vzz_1e21_V_per_m2": null}, "N": {"Vzz_1e21_V_per_m2": -1.49, "asymmetry": 0.84, "Vzz_axis": "towards a neighbouring La", "isotope": "14N", "quadrupole_coupling_size_MHz": 0.735, "highest_NQR_line_MHz": 0.705}, "Te": {"Vzz_1e21_V_per_m2": 3.85, "asymmetry": 0.13}}}, "structure": {"cell": {"a": 15.947, "b": 4.184, "c": 7.592, "beta": 109.61}, "sites": [["La", "4i", 0.2121, 0, 0.1589], ["La", "4i", 0.4625, 0, 0.2358], ["Pt", "2a", 0, 0, 0], ["N", "4i", 0.3274, 0, 0.0185], ["Te", "4i", 0.1299, 0, 0.5312]], "relaxed_in": "r²SCAN+rVV10", "starting_structure": "a calculated one from the Alexandria database"}, "ground_state": {"method": "r²SCAN+rVV10", "program": "dft", "energy_above_hull_meV_per_atom": 65, "magnetic_order": "none"}, "notes_on_the_results": {"notes": ["In 10²¹ V/m², Vzz comes out as −24.3 (asymmetry 0.24) at Pt. That isn't given as a value, since it's what is left of large parts that cancel, on which our codes have disagreed.", "By Löwdin's projections, N's p orbital along the axis of Vzz holds 1.37 electrons, and the two across it 1.35 each on average. These counts move charge from anions to cations, so they compare only between sites with like neighbours, and to about 0.03 electron. In our tests an imbalance of under 0.2 electron followed the gradient poorly.", "Where the asymmetry is near 1, Vzz's sign and axis say little."]}, "run_times": {"this_property": ["r²SCAN+rVV10 single point with electric field gradients (9 atoms, 160 k-points): 23 s on 4 vCPUs (AMD EPYC).", "r²SCAN+rVV10 single point (9 atoms, 160 k-points): 35 s on 4 vCPUs (AMD EPYC).", "Together these used 3.9 vCPU-minutes."]}}